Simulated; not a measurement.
{"formula": "NaCuTiS3", "space_group": "Pnma", "property": "point defect", "of": {"defect": "interstitial H"}, "method": {"name": "HSE06 supercell at one k-point, with the atoms held where r²SCAN left them after a search in PBEsol, and corrected for its size", "program": "VASP 6.6.1, with our DFT code for the band gap and the permittivities, our DFT code for the step to the valence-band top, and pydefect 0.10.1 for the correction", "known_error": "Hydrogen's levels were 0.09 eV from measured ones on average in eight semiconductors. Any check of this hybrid's levels against measurement, here or in the notes, used r²SCAN's step from the supercell's highest filled level to the valence-band top. None was repeated with the hybrid's own step, which is used here. That step is calculated in our DFT code, and is taken to be the same in VASP."}, "notes": ["Only its likeliest places were calculated, so a lower one may have been missed. Only the nearest neighbours are listed, so longer bonds may be left out.", "The remaining notes are on the crystal's structure and ground state.", "r²SCAN puts Cu's and Ag's filled d levels too high, so such a compound's gap is typically 0.6 to 1.1 eV too narrow, and can close."], "caution": "Some of these results are doubtful; see the notes after them.", "structure": {"cell": {"a": 12.886, "b": 3.572, "c": 9.587}, "sites": [["Na", "4c", 0.234, 0.25, 0.0421], ["Cu", "4c", 0.4885, 0.25, 0.5947], ["Ti", "4c", 0.0116, 0.25, 0.3258], ["S", "4c", 0.0948, 0.25, 0.5653], ["S", "4c", 0.3665, 0.25, 0.761], ["S", "4c", 0.401, 0.25, 0.3728]], "relaxed_in": "r²SCAN", "starting_structure": "a calculated one from the Materials Project"}, "values": {"host_band_gap_eV": 0.96, "stable_charges": [1, 0], "transition_levels": [{"charges": "+1/0", "above_valence_band_eV": 0.72, "below_conduction_band_eV": 0.23}]}, "ground_state": {"method": "r²SCAN", "program": "our DFT code", "energy_above_hull_meV_per_atom": 0, "magnetic_order": "none"}, "notes_on_the_results": {"notes": ["Charges from +1 to −1 were calculated, in a supercell of 72 atoms whose images lie 9.6 Å apart. There, at one mean-value k-point, away from Γ, VASP relaxed twelve defect structures with PBEsol, and then, with r²SCAN, the best at each charge that the defect held. A relaxation stops, often at its first step in the second functional, once it is predicted to gain under 4 meV more in the first or 8 meV in the second, and that gain is counted. One that runs out of steps may have up to 50 meV left. The size correction (after Kumagai and Oba) uses a static permittivity of 10 to 74 by axis, from our DFT code's perturbation theory with r²SCAN. That functional gives this crystal a direct gap of only 0.29 eV, so the permittivity is a rough one, from a coarse k-mesh that avoids the points of high symmetry.", "VASP then ran HSE06 on four of the defect's structures and on the perfect cell, with the atoms held. Those are the states that were stable in r²SCAN or might become so, and the hybrid hasn't tested any other charge. The valence-band top is the perfect cell's highest level, moved by HSE06's own step from its k-point to the true top, and the gap of 1.0 eV is HSE06's by our DFT code. The step from the perfect cell's highest filled level to the valence-band top is 0.25 eV, by two HSE06 runs in our DFT code on r²SCAN's structures: the perfect supercell at its one k-point, and the crystal's own cell on a k-mesh. Having only one k-point shifts that level, usually downwards through the exact exchange, and counting the step from it cancels that error.", "As the Fermi level rises through the gap, the defect's charge goes from +1 to 0. (+1/0) lies 0.72 eV above the valence-band top and 0.23 eV below the conduction-band bottom. No negative state was found to be stable in the gap.", "Counting from the valence-band top, the study from r²SCAN's energies, in the same gap, has (+1/0) not settled.", "At a charge of +1, it has 1 S at 1.36 Å. At a charge of 0, with one unpaired electron and 72% of the atoms' spin on two Ti, it has 1 S at 1.38 Å.", "Not every starting structure settled in the search for a distortion that traps an electron at a charge of +1, so a lower state at a charge of 0 may have been missed."]}, "run_times": {"this_property": ["Our DFT code, r²SCAN single point (24 atoms, 20 k-points): 12 s on 4 vCPUs (AMD EPYC).", "Our DFT code, HSE06 single point with band energies, 2 runs (24 atoms, 48 k-points): 2.6 min (bands at 1 k-point) and 3.3 min (bands at 5 k-points) on 32 vCPUs (AMD EPYC).", "Our DFT code, HSE06 single point (24 atoms, 48 k-points): 2.5 min on 32 vCPUs (AMD EPYC).", "Our DFT code, r²SCAN single point with band energies (24 atoms, 48 k-points, bands at 4 k-points): 13 s on 4 vCPUs (AMD EPYC).", "Our DFT code, r²SCAN DFPT permittivity and Born charges with their ground state (24 atoms, 24 k-points): 6.5 min on 16 vCPUs (AMD EPYC).", "Our DFT code, r²SCAN DFPT Γ-point phonons with their ground state (24 atoms, 24 k-points): 51 min on 16 vCPUs (AMD EPYC).", "pydefect, finite-size charge corrections, 20 runs: 2 to 4 s each on 4 vCPUs, summing to 70 s.", "Our DFT code, HSE06 single point of the perfect supercell for the step to the valence-band top (72 atoms, 1 k-point): 56 s on 16 vCPUs (Intel Xeon).", "Our DFT code, HSE06 single point with band edges for the step to the valence-band top (24 atoms, 42 k-points): 1.8 min on 16 vCPUs (Intel Xeon).", "Its runs, timed or not, include those on the perfect crystal, and the semilocal search for the defect's structures."]}}